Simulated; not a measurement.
{"formula": "Cs2PtF6", "space_group": "Fm-3m", "property": "spin–orbit splittings at the band edges", "method": {"name": "r²SCAN with spin–orbit coupling", "program": "dft", "known_error": "In our tests on 11 semiconductors with no atom heavier than tellurium, r²SCAN's split-off energies were typically 5% under the measured ones (in Carrier and Wei, arXiv:cond-mat/0403409), while its gaps are usually too narrow, and its spin splittings have had only one test against measurement (Sakano et al., arXiv:1205.3005)."}, "notes": ["The bands, and so the gap, were made self-consistent with spin–orbit coupling, with no atom moved.", "The crystal has an inversion, which with time reversal keeps every level twofold, so no band's spins are split.", "The remaining notes are on the crystal's structure and ground state.", "In our tests on compounds of Rh, Ir, Pd, Pt or Au with oxygen or a halogen, the gap in r²SCAN was typically 30 to 50% narrower than HSE06's, which may itself be too wide.", "With spin–orbit coupling a gap in r²SCAN is usually too narrow, so it needn't be nearer the real one than the gap without."], "structure": {"cell": {"a": 9.033}, "sites": [["Cs", "8c", 0.25, 0.25, 0.25], ["Pt", "4a", 0, 0, 0], ["F", "24e", 0.2157, 0, 0]], "relaxed_in": "r²SCAN", "starting_structure": "a calculated one from the Materials Project"}, "values": {"r²SCAN_gap_without_the_coupling_eV": 3.35, "r²SCAN_gap_with_the_coupling_eV": 3.06, "valence_top_at": "Γ", "conduction_bottom_at": "X", "valence_split_off_energy_eV": 0.6, "valence_spin_splitting_meV": 0, "valence_spin_splitting_coefficient_α_eV_Å": 0, "conduction_spin_splitting_meV": 0, "conduction_spin_splitting_coefficient_α_eV_Å": 0}, "ground_state": {"method": "r²SCAN", "program": "dft", "energy_above_hull_meV_per_atom": 0, "magnetic_order": "none"}, "notes_on_the_results": {"notes": ["Without the coupling, the valence edge at Γ is a threefold level. With it, the edge there is twofold, counting spins, and a fourfold level lies 599 meV lower, which is the split-off energy. The coupling has the reverse of its sign in p orbitals, so papers often give this energy a minus sign.", "Without the coupling, the conduction edge isn't a threefold level that lies clear of the other bands, so it gets no split-off energy."]}, "run_times": {"this_property": ["r²SCAN+SOC single point with band energies (9 atoms, 4×4×4 k-mesh, with a search for the band edges over many further k-points): 6 s on 16 vCPUs (AMD EPYC)."]}}